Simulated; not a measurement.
{"material": "Fd-3m ScNi₂(100) on P4₂/mnm RuO₂(110)", "family": "joints between two conductors", "design": {"substrate": "RuO2", "film": "ScNi2", "fit": 1}, "method": "One abrupt interface between two stoichiometric slabs in vacuum, at 0 K, with the film strained to the substrate. Indices are on the axes of each space group's standard setting. Each crystal was relaxed beforehand in r²SCAN+rVV10 in VASP. The learned potential PET-MAD ranked its faces and endings, and with D3 chose the arrangement, and but for magnetic metals and some other magnets set the film's thinning and inner displacements and each slab's far face, which DFT holds as they are. r²SCAN+rVV10 in our DFT code (PAW, 480 eV, dipole correction) relaxed up to 6 Å on each side of the interface, and the same atoms of each slab alone, for up to three pairs of endings. The values are those of the pair with the highest work of separation less the cost of its two cuts, which is the potential's less what the bare slabs gain in DFT.", "check_against_measurements": {"summary": "The works were compared with published values for 30 pairs. The 6 pairs of solid elements, whose values rest on estimated surface energies, were 0.27 J/m² off (root mean square), but the 24 of a metal on a carbide, nitride or boride, mostly measured as liquid drops and then raised by 28% (the median by which the solid metals' calculated surface energies exceed their liquids' measured surface tensions), were 1.3 J/m² too high on average, and their differences hardly beat predicting none (1.15 against 1.26 J/m²). The work functions of 41 faces, nearly all of elements, were 0.31 eV off, and 0.11 eV too low on average. Works between other compounds, and the distance, are unchecked. About a fifth of the library was added after this comparison: most of its magnets, ordered alloys and semimetals, every crystal of over 24 atoms, and those with Pr, Nd or a noble gas.", "properties": {"work of separation": {"bar": "missed, with an error in a change of 1.18 J/m², against a bar of 0.45 and 1.44 for predicting no change", "least_change_taken_as_resolved": "1.45 J/m²"}, "contact potential": {"bar": "missed, with an error in a change of 0.41 eV, against a bar of 0.30 and 0.82 for predicting no change", "least_change_taken_as_resolved": "0.45 eV"}}}, "warnings": ["Nothing tests how far the two crystals would react in time, or whether this interface could be grown. Other faces, endings or oxygen contents can give very different values."], "caution": "Some of these results are doubtful; see the notes after them.", "substrate": {"formula": "RuO2", "space_group": "P4_2/mnm", "lattice_lengths_A": [4.469, 4.469, 3.11], "face": "(110)", "cells_in_the_ending": 1, "outer_planes_before_relaxing": "O, Ru₂O₂ at 1.2 Å, O at 2.5 Å", "on_the_relaxed_bare_face": "each element's outermost atom lies at a depth of 0.0 Å for O and 1.1 Å for Ru", "bare_work_function_eV": 5.49}, "film": {"formula": "ScNi2", "space_group": "Fd-3m", "lattice_lengths_A": [6.838, 6.838, 6.838], "face": "(100)", "cells_in_the_ending": 1, "outer_planes_before_relaxing": "Sc, Ni₂ at 0.9 Å, Sc at 1.7 Å, Ni₂ at 2.6 Å", "on_the_relaxed_bare_face": "each element's outermost atom lies at a depth of 0.0 Å for Sc and 0.9 Å for Ni", "note": "The lattice lengths are the unstrained crystal's, and the bare levels the strained film's.", "bare_work_function_eV": 3.26}, "fit": "4 cells of ScNi₂(100) on 5 of RuO₂(110), with [001] along [1-11], in 98.3 Å² and 204 atoms; the film is strained by +3.3% and +1.7% in the plane and −2.5% along its normal", "values": {"work_of_separation_J_per_m2": 4.71, "shortest_distance_across_A": 1.84, "contact_potential_eV": -2.22}, "standard_errors": {}, "definitions": {"work_of_separation_J_per_m2": "The energy to part the interface into two relaxed slabs, with the film still strained.", "shortest_distance_across_A": "The shortest distance between an atom of the substrate and one of the film.", "contact_potential_eV": "The film's work function less the substrate's, on the bare faces that join."}, "search": ["the learned potential PET-MAD, with D3's dispersion, relaxed 30 placings of 3 pairs of endings, and has a work of separation of 4.48 J/m² for this one", "RuO₂ ends, before relaxing and in one cell of its face, in O, Ru₂O₂ at 1.2 Å, O at 2.5 Å", "ScNi₂ ends, before relaxing and in one cell of its face, in Sc, Ni₂ at 0.9 Å, Sc at 1.7 Å, Ni₂ at 2.6 Å"], "other_endings": ["in the same DFT with ScNi₂ ending in Ni, Sc at 0.9 Å, Ni₂ at 1.7 Å, Sc at 2.6 Å (the cut goes through a plane of Ni₂, and leaves it partly filled, with Ni), which ranks 0.97 J/m² behind: contact potential −1.60 eV and work of separation 3.92 J/m², with a bare work function of 3.89 eV for ScNi₂ and Ni–O nearest across (its joined cell's furthest atom, of Ni, moved 2.72 Å; less sure, for a rearranged joined cell, a rearranged bare slab and the start of a reaction or of mixing)", "in the same DFT with ScNi₂ ending in Ni₂, Sc at 0.9 Å, Ni₂ at 1.7 Å, Sc at 2.6 Å, which ranks 1.40 J/m² behind: contact potential −1.19 eV and work of separation 3.30 J/m², with a bare work function of 4.30 eV for ScNi₂ and Ni–O nearest across (its joined cell's furthest atom, of Sc, moved 1.42 Å; less sure, for a rearranged joined cell)"], "bonding": "shortest distance across 1.84 Å (Ni–O, the film's atom first); contacts within 1.17 times their covalent radii and 0.7 Å of both atoms' shortest: Ni–O 6.1 per nm² at 1.84–2.13 Å, Sc–O 20.4 per nm² at 1.96–2.67 Å, Ni–Ru 4.1 per nm² at 2.49–2.78 Å, Sc–Ru 4.1 per nm² at 2.51–2.72 Å", "structure": {"cell_A": [[3.11, 6.32, 0.0], [-12.441, 6.32, 0.0], [0.0, 0.0, 38.4]], "symbols": "O Ru Ru O O O O Ru Ru O O O O Ru Ru O O O O Ru Ru O O O O Ru Ru O O O O Ru Ru O O O O Ru Ru O O O O Ru Ru O O O O Ru Ru O O O O Ru Ru O O O O Ru Ru O O O O Ru Ru O O O O Ru Ru O O O O Ru Ru O O O O Ru Ru O O O O Ru Ru O O O O Ru Ru O O O O Ru Ru O O O O Ru Ru O O O O Ru Ru O O O Ni Ni Sc Ni Ni Sc Ni Ni Sc Ni Ni Sc Ni Ni Sc Ni Ni Sc Ni Ni Sc Ni Ni Sc Ni Ni Sc Ni Ni Sc Ni Ni Sc Ni Ni Sc Ni Ni Sc Ni Ni Sc Ni Ni Sc Ni Ni Sc Ni Ni Sc Ni Ni Sc Ni Ni Sc Ni Ni Sc Ni Ni Sc Ni Ni Sc Ni Ni Sc Ni Ni Sc Ni Ni Sc Ni Ni Sc Ni Ni Sc Ni Ni Sc", "substrate_atoms": 120, "positions_from_the_learned_potential_A": [[-9.34, 6.32, 7.61], [-9.33, 9.48, 8.88], [-7.78, 6.32, 8.71], [-7.77, 8.28, 8.74], [-7.77, 10.68, 8.74], [-9.33, 6.32, 10.0], [-9.33, 9.48, 10.75], [-9.33, 6.32, 11.94], [-7.78, 9.48, 11.97], [-7.77, 11.42, 11.95], [-7.77, 7.54, 11.95], [-9.33, 9.48, 13.18], [-9.33, 6.32, 13.89], [-9.43, 9.49, 15.07], [-7.79, 6.29, 15.16], [-7.78, 8.25, 15.29], [-7.76, 10.71, 15.31], [-9.33, 6.34, 16.47], [-9.64, 9.38, 17.02], [-9.35, 6.37, 18.54], [-7.75, 9.46, 16.96], [-7.71, 10.98, 18.37], [-7.88, 7.9, 18.38], [-9.83, 9.58, 20.14], [-6.22, 6.32, 7.61], [-6.22, 9.48, 8.88], [-4.67, 6.32, 8.71], [-4.66, 8.28, 8.74], [-7.77, 4.36, 8.74], [-6.22, 6.32, 10.0], [-6.22, 9.48, 10.75], [-6.22, 6.32, 11.94], [-4.67, 9.48, 11.97], [-7.77, 5.1, 11.95], [-4.66, 7.54, 11.95], [-6.22, 9.48, 13.18], [-6.22, 6.32, 13.89], [-6.11, 9.48, 15.07], [-4.68, 6.32, 15.13], [-4.61, 8.25, 15.1], [-7.73, 4.4, 15.02], [-6.26, 6.35, 16.37], [-5.88, 9.64, 17.03], [-6.24, 6.59, 18.35], [-4.56, 9.56, 18.45], [-7.7, 5.27, 18.87], [-4.62, 7.68, 18.25], [-5.87, 9.11, 20.0], [-3.11, 6.32, 7.61], [-6.22, 3.16, 8.88], [-1.56, 6.32, 8.71], [-1.55, 8.28, 8.74], [-4.66, 4.36, 8.74], [-3.11, 6.32, 10.0], [-3.11, 9.48, 10.75], [-3.11, 6.32, 11.94], [-4.67, 3.16, 11.97], [-4.66, 5.1, 11.95], [-1.55, 7.54, 11.95], [-3.11, 9.48, 13.18], [-3.11, 6.32, 13.89], [-6.2, 3.18, 15.1], [-1.55, 6.32, 15.13], [-1.56, 8.27, 15.12], [-4.65, 4.4, 15.11], [-3.09, 6.31, 16.34], [-6.3, 3.3, 17.04], [-3.13, 6.48, 18.25], [-4.66, 3.18, 18.04], [-4.7, 5.24, 18.25], [-1.48, 7.63, 18.42], [-3.38, 9.47, 20.11], [-0.0, 0.0, 7.61], [0.0, 3.16, 8.88], [-10.89, 6.32, 8.71], [-10.88, 8.28, 8.74], [1.56, 4.36, 8.74], [-12.44, 6.32, 10.0], [-0.0, 3.16, 10.75], [-12.44, 6.32, 11.94], [1.55, 3.16, 11.97], [1.56, 5.1, 11.95], [-10.88, 7.54, 11.95], [-0.0, 3.16, 13.18], [0.0, 0.0, 13.89], [-0.04, 3.17, 15.12], [-10.87, 6.37, 15.17], [-10.94, 8.27, 15.04], [1.51, 4.4, 15.07], [-12.42, 6.32, 16.36], [-0.03, 3.16, 17.04], [-9.22, 12.35, 18.33], [1.43, 3.19, 18.32], [1.56, 5.07, 18.25], [-10.97, 7.52, 18.63], [-0.09, 3.49, 19.63], [-0.0, 6.32, 7.61], [-3.11, 3.16, 8.88], [1.55, 6.32, 8.71], [-1.55, 1.96, 8.74], [-1.55, 4.36, 8.74], [0.0, 6.32, 10.0], [-3.11, 3.16, 10.75], [0.0, 6.32, 11.94], [-1.56, 3.16, 11.97], [-1.55, 5.1, 11.95], [-1.55, 1.22, 11.95], [-3.11, 3.16, 13.18], [0.0, 6.32, 13.89], [-3.11, 3.16, 15.09], [1.56, 6.33, 15.12], [-1.56, 1.94, 15.12], [-1.57, 4.39, 15.11], [-0.0, 6.32, 16.34], [-3.07, 3.15, 17.02], [0.1, 6.36, 18.31], [-1.64, 3.13, 18.25], [-1.6, 5.15, 18.26], [-1.36, 1.15, 18.49], [-3.27, 4.43, 20.71], [-8.7, 8.73, 30.79], [-10.91, 7.97, 30.78], [1.86, 4.4, 30.22], [-0.87, 4.8, 29.27], [-0.09, 2.43, 29.28], [-9.81, 8.35, 28.5], [0.7, 4.01, 27.67], [-9.43, 11.11, 27.66], [0.3, 1.24, 26.84], [-10.2, 9.53, 26.0], [1.46, 5.58, 26.0], [-0.48, 3.57, 25.18], [-8.65, 8.75, 24.32], [-10.98, 7.96, 24.34], [1.94, 4.35, 23.58], [-0.82, 4.65, 22.81], [-0.23, 2.34, 22.72], [-9.77, 8.28, 21.77], [0.94, 3.93, 21.32], [-9.38, 11.29, 21.01], [-0.06, 1.53, 20.13], [-2.48, 5.57, 30.79], [-4.69, 4.81, 30.78], [-4.36, 7.56, 30.22], [-7.09, 7.96, 29.27], [-6.31, 5.59, 29.28], [-3.59, 5.19, 28.5], [-5.52, 7.17, 27.67], [-3.21, 7.95, 27.66], [-5.92, 4.4, 26.84], [-3.98, 6.37, 26.0], [-4.76, 8.74, 26.0], [-6.74, 6.77, 25.13], [-2.32, 5.61, 24.48], [-4.84, 4.8, 24.44], [-4.49, 7.88, 23.48], [-7.22, 7.91, 22.58], [-6.25, 5.68, 22.6], [-3.57, 5.52, 22.34], [-5.6, 7.36, 20.96], [-3.13, 7.89, 21.14], [-5.21, 4.72, 20.12], [-0.93, 0.83, 30.79], [-0.02, 6.39, 30.78], [-2.81, 2.82, 30.22], [-5.53, 3.22, 29.27], [-1.64, 7.17, 29.28], [1.08, 6.77, 28.5], [-3.97, 2.43, 27.67], [-1.66, 3.21, 27.66], [-1.26, 5.98, 26.84], [-2.42, 1.63, 26.0], [-3.2, 4.0, 26.0], [-2.08, 8.33, 25.18], [-0.84, 0.79, 24.4], [-0.04, 6.36, 24.36], [-2.86, 2.69, 23.62], [-5.48, 3.14, 22.82], [-1.55, 7.12, 22.63], [0.95, 6.58, 21.84], [-0.83, 7.8, 20.22], [-2.28, 2.94, 21.41], [-1.35, 5.06, 20.25], [-7.15, 3.99, 30.79], [-6.24, 9.55, 30.78], [-9.03, 5.98, 30.22], [-11.76, 6.38, 29.27], [-7.86, 10.33, 29.28], [-5.14, 9.93, 28.5], [-10.19, 5.59, 27.67], [-7.88, 6.37, 27.66], [-7.48, 9.14, 26.84], [-8.64, 4.79, 26.0], [-9.42, 7.16, 26.0], [-8.19, 11.54, 25.14], [-7.13, 4.08, 24.26], [-6.32, 9.52, 24.25], [-8.99, 5.93, 23.33], [-11.77, 6.41, 22.66], [-7.82, 10.39, 22.64], [-4.89, 10.08, 21.41], [-10.16, 5.77, 21.0], [-7.78, 6.28, 20.64], [-7.76, 9.46, 19.7]], "relaxed_positions_A": [[-9.34, 6.32, 7.61], [-9.33, 9.48, 8.88], [-7.78, 6.32, 8.71], [-7.77, 8.28, 8.74], [-7.77, 10.68, 8.74], [-9.33, 6.32, 10.0], [-9.33, 9.48, 10.75], [-9.33, 6.32, 11.94], [-7.78, 9.48, 11.97], [-7.77, 11.42, 11.95], [-7.77, 7.54, 11.95], [-9.33, 9.48, 13.18], [-9.33, 6.32, 13.89], [-9.45, 9.49, 15.05], [-7.77, 6.28, 15.12], [-7.79, 8.24, 15.24], [-7.77, 10.7, 15.26], [-9.31, 6.35, 16.33], [-9.59, 9.55, 17.01], [-9.07, 6.3, 18.32], [-7.67, 9.47, 16.92], [-7.51, 11.12, 18.19], [-7.8, 7.97, 18.38], [-9.63, 9.26, 20.08], [-6.22, 6.32, 7.61], [-6.22, 9.48, 8.88], [-4.67, 6.32, 8.71], [-4.66, 8.28, 8.74], [-7.77, 4.36, 8.74], [-6.22, 6.32, 10.0], [-6.22, 9.48, 10.75], [-6.22, 6.32, 11.94], [-4.67, 9.48, 11.97], [-7.77, 5.1, 11.95], [-4.66, 7.54, 11.95], [-6.22, 9.48, 13.18], [-6.22, 6.32, 13.89], [-6.1, 9.46, 15.07], [-4.66, 6.3, 15.14], [-4.59, 8.2, 14.98], [-7.72, 4.37, 15.11], [-6.21, 6.37, 16.32], [-5.8, 9.06, 17.01], [-6.47, 6.44, 18.32], [-4.49, 9.4, 18.33], [-7.71, 4.96, 18.11], [-4.66, 7.44, 18.82], [-5.78, 9.46, 19.93], [-3.11, 6.32, 7.61], [-6.22, 3.16, 8.88], [-1.56, 6.32, 8.71], [-1.55, 8.28, 8.74], [-4.66, 4.36, 8.74], [-3.11, 6.32, 10.0], [-3.11, 9.48, 10.75], [-3.11, 6.32, 11.94], [-4.67, 3.16, 11.97], [-4.66, 5.1, 11.95], [-1.55, 7.54, 11.95], [-3.11, 9.48, 13.18], [-3.11, 6.32, 13.89], [-6.18, 3.13, 15.1], [-1.56, 6.3, 15.14], [-1.54, 8.21, 15.07], [-4.67, 4.38, 15.13], [-3.14, 6.36, 16.4], [-6.17, 2.98, 17.03], [-3.16, 6.17, 18.29], [-4.66, 3.0, 18.32], [-4.85, 5.04, 18.24], [-1.56, 7.36, 18.5], [-3.3, 9.97, 19.94], [-0.0, 0.0, 7.61], [0.0, 3.16, 8.88], [-10.89, 6.32, 8.71], [-10.88, 8.28, 8.74], [1.56, 4.36, 8.74], [-12.44, 6.32, 10.0], [-0.0, 3.16, 10.75], [-12.44, 6.32, 11.94], [1.55, 3.16, 11.97], [1.56, 5.1, 11.95], [-10.88, 7.54, 11.95], [0.0, 3.16, 13.18], [0.0, 0.0, 13.89], [-0.06, 3.15, 15.12], [-10.89, 6.36, 15.16], [-10.94, 8.26, 15.05], [1.48, 4.4, 15.08], [-12.43, 6.27, 16.39], [-0.04, 3.01, 17.05], [-9.24, 12.36, 18.45], [1.46, 3.03, 18.28], [1.55, 4.91, 18.58], [-10.8, 7.34, 18.28], [-0.16, 2.71, 19.71], [-0.0, 6.32, 7.61], [-3.11, 3.16, 8.88], [1.55, 6.32, 8.71], [-1.55, 1.96, 8.74], [-1.55, 4.36, 8.74], [0.0, 6.32, 10.0], [-3.11, 3.16, 10.75], [0.0, 6.32, 11.94], [-1.56, 3.16, 11.97], [-1.55, 5.1, 11.95], [-1.55, 1.22, 11.95], [-3.11, 3.16, 13.18], [0.0, 6.32, 13.89], [-3.14, 3.13, 15.1], [1.56, 6.32, 15.15], [-1.58, 1.9, 15.12], [-1.6, 4.38, 15.16], [-0.02, 6.26, 16.37], [-3.22, 2.98, 17.04], [0.01, 6.11, 18.37], [-1.73, 2.89, 18.2], [-1.63, 4.88, 18.2], [-1.52, 0.95, 18.49], [-3.1, 5.22, 20.32], [-8.07, 9.51, 30.71], [-10.27, 8.74, 30.7], [2.49, 5.18, 30.14], [-0.24, 5.57, 29.19], [0.55, 3.2, 29.2], [-9.17, 9.12, 28.42], [1.33, 4.78, 27.59], [-8.8, 11.89, 27.58], [0.93, 2.02, 26.76], [-9.56, 10.31, 25.92], [2.1, 6.36, 25.92], [0.19, 4.42, 25.01], [-7.98, 9.47, 24.35], [-10.37, 8.74, 24.33], [2.29, 5.67, 23.18], [-0.22, 5.7, 22.39], [0.55, 3.41, 22.62], [-9.27, 9.33, 22.07], [1.42, 5.05, 20.53], [-8.77, 11.9, 21.01], [1.4, 1.46, 20.24], [-1.85, 6.35, 30.71], [-4.05, 5.58, 30.7], [-3.73, 8.34, 30.14], [-6.46, 8.73, 29.19], [-5.67, 6.36, 29.2], [-2.95, 5.96, 28.42], [-4.89, 7.94, 27.59], [-2.58, 8.73, 27.58], [-5.29, 5.18, 26.76], [-3.34, 7.15, 25.92], [-4.12, 9.52, 25.92], [-6.1, 7.53, 25.09], [-1.74, 6.35, 24.3], [-4.13, 5.59, 24.32], [-3.85, 8.55, 23.44], [-6.56, 8.59, 22.62], [-5.67, 6.35, 22.64], [-2.92, 6.23, 22.01], [-5.09, 7.84, 20.86], [-2.66, 8.78, 21.19], [-5.16, 5.22, 20.22], [-0.29, 1.61, 30.71], [0.61, 7.16, 30.7], [-2.18, 3.6, 30.14], [-4.9, 3.99, 29.19], [-1.01, 7.94, 29.2], [1.71, 7.54, 28.42], [-3.33, 3.2, 27.59], [-1.02, 3.99, 27.58], [-0.62, 6.76, 26.76], [-1.79, 2.41, 25.92], [-2.57, 4.78, 25.92], [-1.4, 9.12, 25.11], [-0.22, 1.71, 24.24], [0.51, 7.2, 24.29], [-2.13, 3.41, 23.33], [-4.82, 3.97, 22.77], [-0.96, 8.0, 22.62], [1.49, 7.59, 20.53], [-1.02, 7.31, 20.29], [-3.42, 3.28, 20.87], [-1.14, 4.46, 20.21], [-6.51, 4.77, 30.71], [-5.61, 10.32, 30.7], [-8.4, 6.76, 30.14], [-11.12, 7.15, 29.19], [-7.23, 11.1, 29.2], [-4.51, 10.7, 28.42], [-9.55, 6.36, 27.59], [-7.24, 7.15, 27.58], [-6.84, 9.92, 26.76], [-8.01, 5.57, 25.92], [-8.79, 7.94, 25.92], [-7.7, 12.23, 25.09], [-6.46, 4.8, 24.27], [-5.69, 10.29, 24.24], [-8.37, 6.61, 23.38], [-11.02, 7.11, 22.73], [-7.33, 11.04, 22.69], [-4.82, 10.56, 21.29], [-9.5, 6.11, 21.06], [-7.33, 6.89, 20.9], [-7.69, 9.76, 19.58]], "largest_force_eV_per_A": 0.053}, "notes_on_the_results": {"warnings": ["The joined cell has rearranged, moving an atom of O in RuO₂ by 2.2 Å and an atom of Ni in ScNi₂ by 2.5 Å, and another search could end elsewhere.", "The crystals have begun to react or mix, and the values include that. These atoms have lost at least half of their shortest bonds to their own crystal, and are bonded to the other: 3 O of RuO₂ (from Ru to Sc)."]}, "run_times": ["structure search with the learned potential PET-MAD and D3 (204 atoms): 744 s on 16 vCPUs (AMD EPYC).", "r²SCAN+rVV10 relaxation of a slab in our DFT code, 8 runs (84 to 204 atoms): 93 to 3,154 s each on 16 vCPUs (AMD EPYC).", "r²SCAN+rVV10 single point of a slab in our DFT code, 7 runs (84 to 204 atoms): 99 to 817 s each on 16 vCPUs (AMD EPYC)."]}